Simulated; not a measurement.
{"formula": "CaMg4Au", "space_group": "Pmma", "property": "optical response and colour of a metal", "method": {"name": "r²SCAN", "program": "dft", "known_error": "In our tests on 21 metals, its reflectance near 633 nm missed the measured one by 4 percentage points in the median, but by 19 to 28 in copper, TiN and AuAl₂, and in an earlier test by 38 in VN."}, "notes": ["The spectrum is that of independent particles, without local fields or spin–orbit coupling. The free electrons' damping isn't calculated, but taken as 0.1 eV. The transitions between bands are smeared by 0.1 eV, and their lifetimes, which would smooth peaks and dips, are left out.", "A reflectance is a flat surface's at normal incidence, and the colour is that of its mirror reflection in daylight. They and ε are means over polarisations. The film is free-standing and has that mean ε, and the sunlight is AM1.5G. The sphere is far smaller than the wavelength, and a value for a range is a mean over photon energy.", "The lowest plasmon is taken as the first energy at which ε₁ rises through zero with an ε₂ under 2, or under 5 if that zero is sharp. The strongest peak of energy loss can lie far higher. Over 8 eV ε₁ often grazes zero, so the plasmon can be many eV wide, and another zero could have counted. Its energy hasn't been tested against measurement."], "values": {"unscreened_plasma_energy_of_free_electrons_eV": 4.71, "least_unscreened_plasma_energy_over_polarisations_eV": 3.52, "polarisation_of_plasmon_and_onset": "along b", "lowest_plasmon_eV": 9.68, "interband_onset_eV": null, "reflectance_percent": {"450 nm": 78, "550 nm": 75, "633 nm": 75, "650 nm": 75}, "permittivity_at_633_nm": {"ε1": -17, "ε2": 15}, "interband_ε2": {"0.5 eV": 96, "0.75 eV": 48, "1 eV": 35, "1.25 eV": 28, "1.5 eV": 29, "2 eV": 14, "3 eV": 4.3, "5 eV": 2.1}, "plasmonic_quality_−ε1/ε2_at_633_nm": 1.1, "colour_CIELAB": {"L*": 90, "a*": 0, "b*": -2, "C*": 2}, "sunlight_absorbed_by_an_opaque_piece_percent": 24, "daylight_through_a_10_nm_film_percent": 27, "width_of_hyperbolic_range_eV": 0.0, "absorption_of_a_small_sphere_in_water_um2_per_um3": {"400 to 700 nm": 16, "700 to 1350 nm": 3.6}, "mean_interband_ε2_from_800_to_2500_nm": 41}, "structure": {"cell": {"a": 8.827, "b": 4.288, "c": 7.635}, "sites": [["Ca", "2e", 0.25, 0, 0.4021], ["Mg", "2a", 0, 0, 0], ["Mg", "2f", 0.25, 0.5, 0.0477], ["Mg", "4j", 0.0636, 0.5, 0.6984], ["Au", "2e", 0.25, 0, 0.7986]], "relaxed_in": "r²SCAN", "starting_structure": "a calculated one from the Alexandria database"}, "ground_state": {"method": "r²SCAN", "program": "dft", "energy_above_hull_meV_per_atom": 14, "magnetic_order": "none"}, "notes_on_the_results": {"notes": ["The free electrons' plasma energy is 4.71 eV (5.1 along a, 5.3 along b and 3.5 along c). The plasmon is given for light polarised along b, where the crystal conducts best. With the transitions between bands, the lowest plasmon lies at 9.68 eV, where that polarisation's ε₁ rises through zero and ε₂, with the free electrons' part, is 0.50.", "For light polarised along b, the ε₂ of the transitions between bands is already over 1 at 0.3 eV, the lowest energy that is looked at, so no onset is given. A clear window, in which it stays under 1 just above the plasmon, is looked for only where the plasmon lies under 5 eV.", "At 633 nm, by axis, ε is −19 + 15i along a, −20 + 15i along b and −12 + 15i along c. Depending on the polarisation, it reflects 77% along a, 79% along b and 69% along c, a contrast of 10 points.", "The absorption of a small sphere of it in water has no strong, clear peak between 0.5 and 5 eV, but rises to 191 μm² per μm³ by 5 eV. The sphere's plasmon needs ε₁ near −3.5 and a small ε₂."]}, "run_times": {"this_property": ["r²SCAN single point with independent-particle optics (12 atoms, 216 k-points, 91 empty bands, k·p interpolation between the k-points): 42 min on 4 vCPUs (AMD EPYC)."]}}